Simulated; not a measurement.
{"formula": "Mg2ZnNiO4", "space_group": "P2/m", "property": "magnetic ordering temperature, exchange couplings and magnons", "method": {"name": "r²SCAN+U (U = 2.4 eV on Ni) fit to collinear orders' energies, with a classical Monte Carlo", "program": "The DFT code and UppASD 6.0.2", "known_error": "On oxides and fluorides with a U it was mostly too low, and came within a quarter of the measured ordering temperature for 7 of 9 in our first test but only 1 of 11 in a second, where it gave 0.1 to 2 times the measured one, and it was far too high for a ferromagnetic iodide."}, "notes": ["These values belong to the calculated collinear order, which may well not be the real one, and another order would have others.", "The couplings are from the energies of collinear orders, with the relaxed crystal held. 26 runs were made, in cells of up to 32 atoms. The k-meshes have 30 to 70 points.", "The model leaves out anisotropy, which can hold a collinear order against a small gain.", "The Curie–Weiss temperature is much rougher than an ordering temperature, and can have the wrong sign where couplings compete.", "A coupling's neighbours are the number of such pairs that an atom of its first site has, on average.", "With the same couplings, quantum spins S would have mean-field and Curie–Weiss temperatures (S + 1)/S times as large as these classical ones.", "With a U the couplings and magnons may still be too strong. Classical spins order too low, which can hide that in the temperature.", "The remaining notes are on the crystal's structure and ground state.", "In our tests on oxides of divalent Mn or Ni, the gap in r²SCAN with a U was mostly too narrow, by up to 1.8 eV.", "r²SCAN+U can choose the wrong magnetic order, or give one to a crystal that really has none."], "caution": "Some of these results are doubtful; see the notes after them.", "structure": {"cell": {"a": 5.14, "b": 2.988, "c": 5.175, "beta": 109.62}, "sites": [["Mg", "1a", 0, 0, 0], ["Mg", "1f", 0, 0.5, 0.5], ["Zn", "1e", 0.5, 0.5, 0], ["Ni", "1g", 0.5, 0, 0.5], ["O", "2m", 0.2444, 0, 0.7465], ["O", "2n", 0.2458, 0.5, 0.2504]], "relaxed_in": "r²SCAN+U (U = 2.4 eV on Ni)", "starting_structure": "a calculated one from the Alexandria database"}, "values": {"neel_temperature_K": null, "mean_field_temperature_K": null, "curie_weiss_temperature_K": 0.35, "model_keeps_the_order": false, "magnon_bandwidth_meV": null, "mean_spins_with_what_they_induce_μB": {"Ni": 2.0}, "chief_couplings": [{"pair": "Ni–Ni", "distance_Å": 2.99, "neighbours": 2, "spins": "parallel", "J_meV": 2.51}, {"pair": "Ni–Ni", "distance_Å": 5.14, "neighbours": 2, "spins": "opposed", "J_meV": 0.07}, {"pair": "Ni–Ni", "distance_Å": 5.17, "neighbours": 2, "spins": "opposed", "J_meV": 0.04}, {"pair": "Ni–Ni", "distance_Å": 5.94, "neighbours": 4, "spins": "opposed", "J_meV": -0.48}, {"pair": "Ni–Ni", "distance_Å": 5.94, "neighbours": 2, "spins": "parallel", "J_meV": -0.44}, {"pair": "Ni–Ni", "distance_Å": 5.98, "neighbours": 2, "spins": "parallel", "J_meV": -0.37}, {"pair": "Ni–Ni", "distance_Å": 5.98, "neighbours": 4, "spins": "opposed", "J_meV": -0.36}, {"pair": "Ni–Ni", "distance_Å": 6.65, "neighbours": 4, "spins": "parallel", "J_meV": -0.04}]}, "ground_state": {"method": "r²SCAN+U", "program": "dft", "energy_above_hull_meV_per_atom": 35, "magnetic_order": "antiferromagnetic"}, "notes_on_the_results": {"notes": ["They are fitted to E = −Σ J e·e over pairs of unit vectors, so a positive J favours parallel spins. There are 8 couplings, out to 6.7 Å, which take in those of longer bonds. The fit misses the energies by 0.01 meV per spin, where those energies span 8.2 meV per spin.", "All of one atom's couplings add up to: Ni +6.40 meV. In such a sum each counts as positive where it favours this order. In the model, parallel spins lie 3.2 meV per spin above this order, with the structure held.", "Cooled in UppASD, the model ends in a spiral or canted state, 0.06 meV per spin below this order. That gain is 1.9% of the cooled state's energy. In that state the Ni–Ni pairs at 5.94 Å that are parallel in this order have a mean cosine of +0.12, and the Ni–Ni pairs at 5.94 Å that are opposed in this order have a mean cosine of −0.75.", "In a classical Monte Carlo (UppASD) the cooled state orders at 13 K, against 25 K in mean field. Since that state isn't the collinear order that was calculated, neither of its temperatures is given as a value."]}, "run_times": {"this_property": ["r²SCAN+U single point, 14 runs (16 atoms, spin-polarised): from 12 s (64 k-points) to 20 s (70 k-points) on 4 vCPUs (AMD EPYC), summing to 3.6 min.", "r²SCAN+U single point, 12 runs (32 atoms, spin-polarised): from 8 s (36 k-points) to 13 s (30 k-points) on 16 vCPUs (AMD EPYC), summing to 2.0 min.", "UppASD, classical Heisenberg Monte Carlo temperature scan with the model's ground state (2 spins and 22 couplings per cell, supercells of some thousands of spins): 42 s on 16 vCPUs (AMD EPYC).", "Together these used 59 vCPU-minutes."]}}